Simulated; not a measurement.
{"formula": "PbGdAgS3", "space_group": "C2/m", "property": "orbital make-up of the electronic states", "method": {"name": "r²SCAN, with Löwdin's projections of the states", "program": "our DFT code", "known_error": "In our tests on 61 crystals, our DFT code and VASP agreed within 0.05 eV on a centre and 1 point on a share nine times in ten, but another choice of orbitals often changes a share by 10 to 60% of itself, and typically moves a centre by 0.1 eV, or by 0.3 for an early metal's d and 0.7 for a metal's p."}, "notes": ["Our DFT code projects the states on free atoms' orbitals, made orthogonal by Löwdin's method, and our own script averages over energy, so counts and shares are approximate.", "A shell's centre is the mean energy of the middle 80% of its filled states, over all its element's atoms, and its marks are the means around their 10% and 90% points. Its count includes its share of the bonds, so a formally empty shell has one too.", "r²SCAN puts Gd's filled 4f states about 3 eV too high, and its empty ones too low.", "Energies are from the valence-band top, and states are counted down to −12 eV, or −17 for Pb 6s, Pb 6p, Gd 5d and S 3p. A shell may have gaps between its marks, so its centre is a mean and needn't be a level. Weight in a distant band can pull a mark far out, and the centre too.", "The shares of the highest filled and the lowest empty state are means over any states that are degenerate with them. Those within 0.3 eV can differ, since a flatter band nearby can outweigh that state.", "The rest of the states lies in shells that aren't named, such as most elements' outer s, or in no orbital, as between the atoms. Most metals' empty p shells aren't projected on, so their neighbours' counts and shares take in part of that weight.", "The d shell of Gd is wide enough to take in part of the neighbours' states, so its weight in the filled states can be too high.", "These states are calculated without spin–orbit coupling, which would split Gd 4f and Pb 6p.", "The remaining notes are on the crystal's structure and ground state.", "The gap in r²SCAN is typically 20 to 30% too narrow, by our tests.", "With spin–orbit coupling a gap in r²SCAN is usually too narrow, so it needn't be nearer the real one than the gap without.", "r²SCAN can choose the wrong magnetic order, or give one to a crystal that really has none."], "structure": {"cell": {"a": 17.433, "b": 3.974, "c": 8.384, "beta": 103.99}, "sites": [["Ag", "4i", 0.0219, 0, 0.7118], ["Pb", "4i", 0.3672, 0, 0.9283], ["Gd", "4i", 0.336, 0, 0.4121], ["S", "2a", 0, 0, 0], ["S", "2d", 0, 0.5, 0.5], ["S", "4i", 0.172, 0, 0.3589], ["S", "4i", 0.1796, 0, 0.8216]], "relaxed_in": "r²SCAN", "starting_structure": "a calculated one from the Open Quantum Materials Database"}, "values": {"filled_shells": {"Ag 4d": {"electrons_per_atom": 9.8, "centre_eV": -3.4, "lower_mark_eV": -4.6, "upper_mark_eV": -1.6}, "Pb 6s": {"electrons_per_atom": 2.0, "centre_eV": -7.33, "lower_mark_eV": -9.1, "upper_mark_eV": -2.0}, "Pb 6p": {"electrons_per_atom": 1.4, "centre_eV": null, "lower_mark_eV": null, "upper_mark_eV": -1.6}, "Gd 5d": {"electrons_per_atom": 1.8, "centre_eV": null, "lower_mark_eV": null, "upper_mark_eV": -1.5}, "Gd 4f": {"electrons_per_atom": 7.1, "centre_eV": -4.76, "lower_mark_eV": -4.8, "upper_mark_eV": -4.6}, "S 3p": {"electrons_per_atom": 4.8, "centre_eV": -2.56, "lower_mark_eV": -4.6, "upper_mark_eV": -0.8}}, "shares_within_0.3_eV_of_the_valence_band_top_percent": {"S 3p": 62, "Ag 4d": 28, "Gd 5d": 3, "Pb 6p": 1, "Pb 6s": 1, "Gd 4f": 1, "the rest": 3}, "shares_within_0.3_eV_of_the_conduction_band_bottom_percent": {"Pb 6p": 30, "Gd 5d": 30, "S 3p": 9, "Gd 4f": 2, "Ag 4d": 1, "the rest": 27}, "shares_of_the_highest_filled_state_percent": {"S 3p": 61, "Ag 4d": 32, "Gd 5d": 4, "Pb 6p": 2, "Gd 4f": 1, "the rest": 1}, "shares_of_the_lowest_empty_state_percent": {"Pb 6p": 37, "Gd 5d": 23, "S 3p": 6, "Ag 4d": 1, "Gd 4f": 1, "the rest": 32}}, "ground_state": {"method": "r²SCAN", "program": "our DFT code", "energy_above_hull_meV_per_atom": 21, "magnetic_order": "antiferromagnetic"}, "notes_on_the_results": {"notes": ["Part of Pb 6p lies far down, among the s bands, which pull its lower mark down to −12.4 eV, and can pull its centre too, which comes out at −4.29 eV, so neither is given as a value.", "Part of Gd 5d lies far down, among the s bands, which pull its lower mark down to −12.4 eV, and can pull its centre too, which comes out at −4.03 eV, so neither is given as a value."]}, "run_times": {"this_property": ["Our DFT code, r²SCAN single point with density of states (12 atoms, 147 k-points, 1,372-point k-mesh for the density of states, spin-polarised): 2.2 min on 16 vCPUs (AMD EPYC)."]}}